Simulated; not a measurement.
{"formula": "ZrS2", "space_group": "P6_3/mmc", "property": "electric field gradients and quadrupole couplings", "method": {"name": "r²SCAN+rVV10", "program": "dft", "known_error": "In our tests on 74 crystals, 83 quadrupole couplings of various elements lay typically 10% from the measured ones, and within 25% four times in five, though small ones can be far off."}, "notes": ["The gradients are for atoms at rest. Vzz is the tensor's principal value of largest size. A coupling is the size of eQVzz/h, for the isotope's tabulated quadrupole moment Q (Stone, IAEA, INDC(NDS)-0833, 2021).", "The remaining notes are on the crystal's structure and ground state.", "The gap in r²SCAN+rVV10 is typically 20 to 30% too narrow, by our tests."], "caution": "The crystal's structure or ground state is in some doubt; see the notes after the results.", "values": {"sites": {"Zr": {"Vzz_1e21_V_per_m2": -0.43, "asymmetry": 0.0, "isotope": "91Zr", "quadrupole_coupling_size_MHz": 1.83, "highest_NQR_line_MHz": 0.549}, "S": {"Vzz_1e21_V_per_m2": -0.051, "asymmetry": 0.0, "Vzz_axis": "along c", "isotope": "33S", "quadrupole_coupling_size_MHz": 0.085, "highest_NQR_line_MHz": 0.043}}}, "structure": {"cell": {"a": 3.675, "c": 12.84}, "sites": [["Zr", "2a", 0, 0, 0], ["S", "4f", "1/3", "2/3", 0.1122]], "relaxed_in": "r²SCAN+rVV10", "starting_structure": "a calculated one from the Alexandria database"}, "ground_state": {"method": "r²SCAN+rVV10", "program": "dft", "energy_above_hull_meV_per_atom": 26, "magnetic_order": "none"}, "notes_on_the_results": {"notes": ["By Löwdin's projections, S's p orbital along the axis of Vzz holds 1.56 electrons, and the two across it 1.54 each on average. These counts move charge from anions to cations, so they compare only between sites with like neighbours, and to about 0.03 electron. In our tests an imbalance of under 0.2 electron followed the gradient poorly.", "The remaining notes are on the crystal's structure and ground state.", "The crystal lies 26 meV per atom above another structure of this formula, in space group P-3m1."]}, "run_times": {"this_property": ["r²SCAN+rVV10 single point with electric field gradients (6 atoms, 300 k-points): 6 s on 4 vCPUs (AMD EPYC).", "r²SCAN+rVV10 single point (6 atoms, 300 k-points): 6 s on 4 vCPUs (AMD EPYC).", "Together these used 48 vCPU-seconds."]}}